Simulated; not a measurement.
{"formula": "Pa6CCl15", "space_group": "I4mm", "property": "effective masses", "method": {"name": "r²SCAN+rVV10 without spin–orbit coupling or phonons, as the bare bands' conductivity masses, averaged over each edge's carriers at 300 K", "program": "The DFT code and BoltzTraP2 26.3.1"}, "notes": ["A carrier's mass is the harmonic mean over directions.", "The distance to the next band is the least at one k-point, among the states within 0.1 eV of the edge.", "A density-of-states mass is that of one band with both spins which would hold as many carriers.", "Spin–orbit coupling splits a degenerate valence top, and can make the holes' density-of-states mass lighter.", "The moments are held in their order, which a real crystal may have lost at 300 K. Another order, even of nearly the same energy, can halve or double a heavy mass.", "Values are capped at 50 mₑ. A heavier mass is only rough, and the interpolation's noise can make it far too light.", "In reality an actinide's 5f bands are much changed by spin–orbit coupling and by correlation, which are left out, so the figures for any edge that is made of them are only a rough guide.", "Coordinates of k are in the reciprocal axes of the conventional cell.", "The remaining notes are on the crystal's structure and ground state.", "Few compounds of Pa have been made, so a missing competing phase is likelier than usual.", "A partly filled 5f shell has several states in r²SCAN, and a calculation can end in one that is up to 0.1 eV per atom above the lowest, with another gap and another ranking of the magnetic orders. An order of the 5f electrons can distort a crystal far more here than it really does: in our tests it strained a cubic one by 3.5%.", "r²SCAN puts the filled 5f levels of protactinium too high and the empty ones too low, so the real gap may be much wider than r²SCAN's, as it was by 1.5 to 2 eV in our tests of three dioxides.", "With spin–orbit coupling a gap in r²SCAN+rVV10 is usually too narrow, so it needn't be nearer the real one than the gap without.", "r²SCAN+rVV10 can choose the wrong magnetic order, or give one to a crystal that really has none."], "caution": "Some of these results are doubtful; see the notes after them.", "structure": {"cell": {"a": 10.555, "c": 10.601}, "sites": [["Pa", "2a", 0, 0, 0], ["Pa", "2a", 0, 0, 0.4736], ["Pa", "8d", 0.2352, 0, 0.224], ["C", "2a", 0, 0, 0.2382], ["Cl", "2a", 0, 0, 0.7325], ["Cl", "4b", 0, 0.5, 0.2237], ["Cl", "8c", 0.2438, 0.2438, 0.7266], ["Cl", "8d", 0.2547, 0, 0.4808], ["Cl", "8d", 0.2559, 0, 0.9703]], "relaxed_in": "r²SCAN+rVV10", "starting_structure": "a calculated one from the Alexandria database"}, "values": {"electron_mass_mₑ": 21, "electron_masses_by_direction_mₑ": {"in the ab plane": 19, "along c": 29}, "electron_density_of_states_mass_mₑ": 8.9, "effective_density_of_conduction_states_at_300_K_per_cm3": 6.7e+20, "conduction_bottom_at": "zone-boundary point k = (0, 0, 1)", "distance_to_the_next_conduction_band_of_its_spin_eV": 0.0, "distance_to_the_conduction_bottom_of_the_other_spin_eV": 0.17, "hole_mass_mₑ": "over 50", "hole_masses_by_direction_mₑ": {"in the ab plane": "over 50", "along c": "over 50"}, "hole_density_of_states_mass_mₑ": 16, "effective_density_of_valence_states_at_300_K_per_cm3": 1.6e+21, "valence_top_at": "Γ", "distance_to_the_next_valence_band_of_its_spin_eV": 0.0, "distance_to_the_valence_top_of_the_other_spin_eV": 0.11}, "ground_state": {"method": "r²SCAN+rVV10", "program": "dft", "energy_above_hull_meV_per_atom": 77, "magnetic_order": "ferrimagnetic"}, "notes_on_the_results": {"notes": ["Holes, whose edge lies at Γ: 62 mₑ in the ab plane and 130 along c, with a harmonic mean of 75. Their density-of-states mass, that of one band with both spins which would hold as many carriers as all their valleys do, is 16.0 mₑ. Two bands of one spin meet at the edge, to within 5 meV. The other spin's edge lies about 0.11 eV lower.", "HSE06 puts the conduction bottom at Γ, so the electrons' masses may differ from these.", "HSE06 puts the valence top at zone-boundary point k = (0.5, 0.5, 0.5), so the holes' masses may differ from these.", "The remaining notes are on the crystal's structure and ground state.", "The crystal's relaxation began in space group Im-3m with 22 atoms in the primitive cell, and didn't keep that symmetry.", "The ground state's moments on protactinium are the spins alone, without the orbital moments that spin–orbit coupling brings. The real moments on protactinium, and their order, may be quite different, or they may vanish."], "on_the_method": {"known_error": "We have no test on magnets or on bands as narrow as its electrons' and holes', whose masses depend strongly on the functional, and whose real carriers often hop as small polarons."}}, "run_times": {"this_property": ["r²SCAN+rVV10 single point with band energies, 5 runs (22 atoms, 6×6×6 k-mesh, spin-polarised): from 96 s (bands at 17 k-points) to 6.8 min (bands at 320 k-points) on 16 vCPUs (Intel Xeon), summing to 21 min.", "BoltzTraP2, band interpolation and Boltzmann transport (22 atoms, 29 bands, 92 irreducible k-points): 5 s on 4 vCPUs (AMD EPYC).", "Together these used 5.5 vCPU-hours."]}}